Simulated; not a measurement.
{"formula": "BaAu2BiSb", "space_group": "P4/nmm", "property": "electric field gradients and quadrupole couplings", "method": {"name": "r²SCAN+rVV10", "program": "dft", "known_error": "These runs use's own PAW data, which differ from the ground state's."}, "notes": ["Spin–orbit coupling is left out, which can move the gradients at and beside Au, Bi and Sb. In our tests it moved some heavy elements' by next to nothing, and Bi's in Bi₂Se₃ by over half."], "caution": "The crystal's structure or ground state is in some doubt; see the notes after the results.", "values": {"sites": {"Ba": {"Vzz_1e21_V_per_m2": 1.62, "asymmetry": 0.0, "isotope": "137Ba", "quadrupole_coupling_size_MHz": 9.25, "highest_NQR_line_MHz": 4.62}, "Au1": {"Vzz_1e21_V_per_m2": -6.6, "asymmetry": 0.0, "isotope": "197Au", "quadrupole_coupling_size_MHz": 87.3, "highest_NQR_line_MHz": 43.6}, "Au2": {"Vzz_1e21_V_per_m2": -13.1, "asymmetry": 0.0, "isotope": "197Au", "quadrupole_coupling_size_MHz": 173, "highest_NQR_line_MHz": 86.6}, "Bi": {"Vzz_1e21_V_per_m2": -49.5, "asymmetry": 0.0, "Vzz_axis": "along c", "isotope": "209Bi", "quadrupole_coupling_size_MHz": 505, "highest_NQR_line_MHz": 84.2}, "Sb": {"Vzz_1e21_V_per_m2": 2.32, "asymmetry": 0.0, "isotope": "121Sb", "quadrupole_coupling_size_MHz": 30.5, "highest_NQR_line_MHz": 9.16}}}, "structure": {"origin_choice": 2, "cell": {"a": 4.908, "c": 11.358}, "sites": [["Ba", "2c", 0.25, 0.25, 0.2299], ["Au", "2a", 0.75, 0.25, 0], ["Au", "2c", 0.25, 0.25, 0.644], ["Bi", "2b", 0.75, 0.25, 0.5], ["Sb", "2c", 0.25, 0.25, 0.8785]], "relaxed_in": "r²SCAN+rVV10", "starting_structure": "a calculated one from the Open Quantum Materials Database"}, "ground_state": {"method": "r²SCAN+rVV10", "program": "dft", "energy_above_hull_meV_per_atom": 5, "magnetic_order": "none"}, "notes_on_the_results": {"notes": ["The gradients are for atoms at rest. Vzz is the tensor's principal value of largest size. A coupling is the size of eQVzz/h, for the isotope's tabulated quadrupole moment Q (Stone, IAEA, INDC(NDS)-0833, 2021, and for Bi arXiv:2503.19488). A site's number counts its element's sites in the structure's order.", "By Löwdin's projections in the DFT code, Bi's p orbital along the axis of Vzz holds 1.31 electrons, and the two across it 1.04 each on average. These counts move charge from anions to cations, so they compare only between sites with like neighbours, and to about 0.03 electron. In our tests such counts followed large changes of a gradient, but not always those of about 10%.", "The gradient at Au1 and Au2 is less sure than the known error says. Those of linear gold(I) were 11 to 38% too small, and those of square-planar gold(III) up to 1.9 mm/s off, most of all where the measured one is near zero.", "At Ba, Au1, Au2 and Sb, a coarser mesh of k-points may change the gradient by up to a quarter, or by 0.04 × 10²¹ V/m² where it is small.", "The remaining notes are on the crystal's structure and ground state.", "The crystal lies 5 meV per atom above another structure of this formula, one from OQMD in space group P2_1/m."]}, "run_times": {"this_property": ["r²SCAN+rVV10 single point with electric field gradients (10 atoms, 1,440 k-points): 2.2 min on 4 vCPUs (Intel Xeon).", "r²SCAN+rVV10 single point with electric field gradients on a coarser k-mesh as a check (10 atoms, 648 k-points): 40 s on 4 vCPUs (Intel Xeon).", "r²SCAN+rVV10 single point (10 atoms, 294 k-points): 38 s on 4 vCPUs (AMD EPYC).", "Together these used 14 vCPU-minutes."]}}